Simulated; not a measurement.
{"formula": "PbInSnBr5", "space_group": "C2/c", "property": "Bader charges", "method": {"name": "r²SCAN+rVV10, with Bader's analysis of the density", "program": "our DFT code", "known_error": "In our tests on over 100 crystals, our DFT code's and VASP's mean charges of an element differed by 0.01 e in the median, and by about 0.3 e at most, in perchlorates, where our DFT code's match a calculation with all the electrons."}, "notes": ["A Bader charge is not an oxidation state: in a salt it's usually smaller, and in an alloy it also counts how the atoms share the space.", "Our own script averages the atoms' charges, and gives any maximum of the density on a bond between two like atoms of a non-metal or metalloid to those atoms.", "The values leave out spin–orbit coupling.", "The remaining notes are on the crystal's structure and ground state.", "Without spin–orbit coupling, the gap in r²SCAN+rVV10 of a halide of Tl or Pb is typically about 10% too narrow.", "With spin–orbit coupling a gap in r²SCAN+rVV10 is usually too narrow, so it needn't be nearer the real one than the gap without."], "structure": {"cell": {"a": 10.662, "b": 11.816, "c": 10.114, "beta": 112.26}, "sites": [["Pb", "4c", 0.25, 0.25, 0], ["In", "4e", 0, 0.0748, 0.25], ["Sn", "4e", 0, 0.5074, 0.25], ["Br", "4e", 0, 0.8148, 0.25], ["Br", "8f", 0.014, 0.342, 0.0676], ["Br", "8f", 0.2046, 0.0115, 0.0874]], "relaxed_in": "r²SCAN+rVV10", "starting_structure": "a calculated one from the Alexandria database"}, "values": {"mean_charges_e": {"Pb": 1.2, "In": 0.75, "Sn": 1.16, "Br": -0.62}, "mean_basin_volumes_Å3": {"Pb": 25.8, "In": 33.5, "Sn": 25.1, "Br": 38.9}}, "ground_state": {"method": "r²SCAN+rVV10", "program": "our DFT code", "energy_above_hull_meV_per_atom": 83, "magnetic_order": "none"}, "notes_on_the_results": {"notes": ["The basins leave out 5% of the cell, where the density is under 0.001 electrons per bohr³."]}, "run_times": {"this_property": ["Our DFT code, r²SCAN+rVV10 single point with Bader charges (16 atoms, 96 k-points): 29 s on 16 vCPUs (Intel Xeon)."]}}